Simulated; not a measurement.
{"formula": "KHgCo2Cl8", "space_group": "P-1", "property": "magnetic ground state among collinear orders", "method": {"name": "r²SCAN+U+rVV10 (U = 2.3 eV on Co)", "program": "dft", "known_error": "On oxides and halides with a U in our tests, it told rightly whether a magnet has a net moment or is an antiferromagnet in 158 of 184, missed measured ordered moments by 0.3 μB on average, and gave an order to 10 of 11 that really have none. Its competing phases and elements may have used any of our builds. Put on one zero, their energies agreed within 0.13 meV per atom in nine of ten, but about one magnetic run in fifty ended in another state."}, "notes": ["The moments are spins alone, and a site's is that within a sphere whose radius is about 0.4 of its atom's shortest bond.", "A label such as Cl3 counts that element's sites, in the structure's order.", "The values with spin–orbit coupling rest on a further run, with no atom moved and the spins started along c. All the others leave it out.", "In our tests on five chlorides and bromides, the gap in r²SCAN with a U was up to 1.5 eV too narrow."], "caution": "Some of these results are doubtful; see the notes after them.", "structure": {"cell": {"a": 6.222, "b": 6.32, "c": 9.405, "alpha": 71.59, "beta": 73.33, "gamma": 60.81}, "sites": [["K", "1a", 0, 0, 0], ["Hg", "1h", 0.5, 0.5, 0.5], ["Co", "2i", 0.2492, 0.2398, 0.2503], ["Cl", "2i", 0.1085, 0.7941, 0.6797], ["Cl", "2i", 0.2015, 0.5729, 0.3181], ["Cl", "2i", 0.3482, 0.2999, 0.0013], ["Cl", "2i", 0.4302, 0.1139, 0.665]], "relaxed_in": "r²SCAN+U+rVV10 (U = 2.3 eV on Co)", "starting_structure": "a calculated one from the Alexandria database"}, "values": {"magnetic_order": "antiferromagnetic", "kind_of_order_is_decided_in_this_method": false, "net_moment_μB_per_formula_unit": 0.0, "site_moments_μB": {"Co": [2.66, -2.66], "Cl3": [0.18, -0.18], "Cl2": [0.08, -0.08], "Cl1": [0.08, -0.08], "Cl4": [0.08, -0.08]}, "with_spin_orbit": {"sizes_of_spin_moments_μB": {"Co": 2.66, "Cl": {"from": 0.07, "to": 0.18}}}, "without_it_on_the_same_k_points": {"sizes_of_spin_moments_μB": {"Co": 2.66, "Cl": {"from": 0.08, "to": 0.18}}}, "list_of_orders": [{"order": "the ground state's order (spins opposed in half of the Co–Co pairs at 5.59 Å, none at 5.72 Å and none at 6.22 Å)", "energy_meV_per_magnetic_atom": -1.3}, {"order": "spins opposed in all of the Co–Co pairs at 5.59 Å, none at 5.72 Å and all at 6.22 Å", "energy_meV_per_magnetic_atom": -0.3}, {"order": "spins opposed in all of the Co–Co pairs at 5.59 Å, all at 5.72 Å and none at 6.22 Å", "energy_meV_per_magnetic_atom": -0.2}, {"order": "spins opposed in half of the Co–Co pairs at 5.59 Å, all at 5.72 Å and all at 6.22 Å", "energy_meV_per_magnetic_atom": -0.2}, {"order": "parallel spins", "energy_meV_per_magnetic_atom": 0}]}, "ground_state": {"method": "r²SCAN+U+rVV10", "program": "dft", "energy_above_hull_meV_per_atom": 104}, "notes_on_the_results": {"notes": ["By their coarse meshes of k-points, the list's energies can be several meV off.", "The crystal's relaxation began in space group R-3 with 12 atoms in the primitive cell, and didn't keep that symmetry.", "The magnetic order is undecided, since the lowest states are too close to rank with confidence. One of them has a net moment of 7.0 μB per formula unit, and the values are for another. Spins are opposed in half of the Co–Co pairs at 5.59 Å and in none at 5.70 Å. The spins form (010) layers 2.6 to 2.8 Å apart, two up and two down.", "This is the lowest state found from 23 collinear starts. The list's distances and energies, per Co, are from rougher runs with fewer k-points, on the structure relaxed from parallel spins. With the full k-points, and relaxed only where that promised a gain, this state lies 1.2 meV per Co below parallel spins. Relaxing this order promised next to no gain, so its structure is the one to which the parallel start relaxed. The list leaves out further states, from −0.1 up.", "The electrons with a U may settle in several states, and this is the lowest that a search found in this cell. A run that starts from free atoms' orbitals, with high parallel spins, ends instead in another metallic state. That lies 3 meV per atom above the lowest state that a search of the orbitals finds, with both on a starting guess that a learned potential had relaxed and DFT hadn't."]}}